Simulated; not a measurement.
{"formula": "Ba4Zn3", "space_group": "I4/mmm", "property": "electric field gradients and quadrupole couplings", "method": {"name": "r²SCAN+rVV10", "program": "dft", "known_error": "In our tests on 74 crystals, 83 quadrupole couplings of various elements lay typically 10% from the measured ones, and within 25% four times in five, though small ones can be far off."}, "notes": ["The gradients are for atoms at rest. Vzz is the tensor's principal value of largest size. A coupling is the size of eQVzz/h, for the isotope's tabulated quadrupole moment Q (Stone, IAEA, INDC(NDS)-0833, 2021). A site's number counts its element's sites in the structure's order."], "caution": "Some of these results are doubtful; see the notes after them.", "structure": {"cell": {"a": 4.09, "c": 32.38}, "sites": [["Ba", "4e", 0, 0, 0.1743], ["Ba", "4e", 0, 0, 0.4415], ["Zn", "2a", 0, 0, 0], ["Zn", "4e", 0, 0, 0.2727]], "relaxed_in": "r²SCAN+rVV10", "starting_structure": "a calculated one from the Alexandria database"}, "values": {"sites": {"Ba1": {"Vzz_1e21_V_per_m2": -3.44, "asymmetry": 0.0, "isotope": "137Ba", "quadrupole_coupling_size_MHz": 19.6, "highest_NQR_line_MHz": 9.81}, "Ba2": {"Vzz_1e21_V_per_m2": 1.78, "asymmetry": 0.0, "isotope": "137Ba", "quadrupole_coupling_size_MHz": 10.1, "highest_NQR_line_MHz": 5.07}, "Zn1": {"Vzz_1e21_V_per_m2": 1.15, "asymmetry": 0.0, "Vzz_axis": "along c", "isotope": "67Zn", "quadrupole_coupling_size_MHz": 3.39, "highest_NQR_line_MHz": 1.02}, "Zn2": {"Vzz_1e21_V_per_m2": 0.23, "asymmetry": 0.0, "Vzz_axis": "along c (towards a neighbouring Ba)", "isotope": "67Zn", "quadrupole_coupling_size_MHz": 0.683, "highest_NQR_line_MHz": 0.205}}}, "ground_state": {"method": "r²SCAN+rVV10", "program": "dft", "energy_above_hull_meV_per_atom": 93, "magnetic_order": "none"}, "notes_on_the_results": {"notes": ["At Zn2, a coarser mesh of k-points changes the gradient by 6%.", "At Ba1 and Ba2, a coarser mesh of k-points may change the gradient by up to a quarter, or by 0.04 × 10²¹ V/m² where it is small.", "The remaining notes are on the crystal's structure and ground state.", "Another structure of this formula, one from Alexandria in space group R-3m, lies 33 meV per atom below the crystal."]}, "run_times": {"this_property": ["r²SCAN+rVV10 single point with electric field gradients, 2 runs (7 atoms): 16 s (676 k-points) and 22 s (1,600 k-points) on 16 vCPUs (Intel Xeon)."]}}